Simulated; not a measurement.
{"formula": "Sr3(Se2O5)(SeO3)Cl2", "space_group": "Pnma", "property": "refractive index and optical absorption", "method": {"name": "r²SCAN by independent particles, moved to HSE06's gap, without excitons, local fields, phonons or spin–orbit coupling", "program": "dft", "known_error": "In our tests on 54 crystals with direct gaps over 1.2 eV, it missed the refractive index measured below the gap by 3% on average, while Abbe numbers were about a quarter too high, and absorption near the edge was often only half the measured."}, "notes": ["The remaining notes are on the crystal's structure and ground state.", "The gap in r²SCAN is typically 20 to 30% too narrow, by our tests."], "values": {"refractive_index_at_long_wavelengths": 1.81, "electronic_permittivity": 3.28, "refractive_index_at_589_nm": 1.84, "refractive_index_at_589_nm_by_polarisation": {"along a": 1.83, "along b": 1.89, "along c": 1.81}, "birefringence_at_long_wavelengths": 0.073, "birefringence_at_589_nm": 0.077, "abbe_number": 38, "onset_of_direct_absorption_at_1_per_μm_eV": 5.1, "onset_above_band_gap_eV": 0.17, "onset_of_direct_absorption_at_10_per_μm_eV": 5.8, "direct_absorption_at_589_nm_per_μm": 0, "efficiency_of_an_ideal_solar_cell_0.5_μm_thick_by_direct_absorption_percent": 0.0}, "structure": {"cell": {"a": 11.61, "b": 5.533, "c": 17.444}, "sites": [["Sr", "4c", 0.0392, 0.25, 0.1991], ["Sr", "4c", 0.3673, 0.25, 0.5132], ["Sr", "4c", 0.3702, 0.25, 0.0762], ["Se", "4c", 0.128, 0.25, 0.8968], ["Se", "4c", 0.2567, 0.25, 0.6934], ["Se", "4c", 0.4458, 0.25, 0.8347], ["Cl", "4c", 0.103, 0.25, 0.5002], ["Cl", "4c", 0.2553, 0.25, 0.3052], ["O", "4c", 0.2007, 0.25, 0.9813], ["O", "4c", 0.4038, 0.25, 0.7332], ["O", "8d", 0.0312, 0.0109, 0.676], ["O", "8d", 0.0346, 0.0157, 0.9122], ["O", "8d", 0.216, 0.5178, 0.1343]], "relaxed_in": "r²SCAN", "starting_structure": "a calculated one from the Materials Project"}, "ground_state": {"method": "r²SCAN", "program": "dft", "energy_above_hull_meV_per_atom": 0, "magnetic_order": "none"}, "notes_on_the_results": {"notes": ["Every transition is moved up by 0.98 eV, which makes the least direct gap 5.08 eV, as in HSE06. The band gap in HSE06 is 4.93 eV, and without phonons nothing is absorbed between the two.", "The transition across r²SCAN's least direct gap, at Γ, is weak: its Kane energy 2|p|²/m is 0.06 eV, as a mean over polarisations (0.17 along a, 0.00 along b and 0.00 along c). That is summed over the 2 transitions within about 0.03 eV of the lowest. The first transition at that point whose mean Kane energy is 1 eV or more lies 0.93 eV higher.", "The polarisations' onsets lie close together: their spread, from where one reaches 1 per μm to where all do, is 0.02 eV.", "Up to 12 eV, the mean ε₂, smoothed by 0.1 eV, has peaks of 3.3 at 7.3 eV, 3.2 at 7.8 eV and 3.7 at 9.9 eV.", "The onsets share the error of HSE06's gap. In our tests on crystals other than halides to which it gave 4 to 6 eV, HSE06 missed 14 measured band gaps by 0.4 eV on average, nearly always too narrow, and 28 edges of absorption by as much, either way."]}, "run_times": {"this_property": ["HSE06 single point with band energies (64 atoms, 4 k-points, bands at 7 k-points): 56 s on 32 vCPUs (Intel Xeon).", "r²SCAN single point with independent-particle optics (64 atoms, 16 k-points, 8-point k-mesh for the optics, 562 bands, k·p interpolation between the k-points): 2.7 min on 16 vCPUs (Intel Xeon).", "r²SCAN single point with independent-particle optics (64 atoms, 16 k-points, 1 k-point for the optics, 180 empty bands): 86 s on 16 vCPUs (Intel Xeon).", "Together these used 97 vCPU-minutes."]}}